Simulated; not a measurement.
{"material": "Al₀.₃₇₅Ga₀.₆₂₅Sb/ZnTe on Al₀.₃₇₅Ga₀.₆₂₅Sb(110)", "family": "junctions between semiconductors of different families", "design": {"substrate": "Al0.375Ga0.625Sb", "face": "110", "first": "Al0.375Ga0.625Sb", "second": "ZnTe"}, "junction": "Al₀.₃₇₅Ga₀.₆₂₅Sb/ZnTe on Al₀.₃₇₅Ga₀.₆₂₅Sb(110)", "substrate": "Al0.375Ga0.625Sb", "face": "110", "method": "VASP. Each layer is strained to the substrate's lattice and relaxed in r²SCAN+rVV10. Its band edges are HSE06's, plus the shift that spin–orbit coupling gives the valence edge in r²SCAN. A superlattice of the two, relaxed in r²SCAN, lines them up. An alloy's conduction edge is the centre of its lowest unfolded valley. Its valence edge comes from the centre of its cell's three top levels, split again by the standard three-band formula, with its parents' calculated splitting under this strain and the cell's own strength of spin–orbit coupling.", "check_against_measurements": {"summary": "Against 14 measured junctions between families, the barrier for holes missed by 0.38 eV on average and by up to 0.75. Ten have germanium or its tin alloy as one side, six of them from one laboratory, and all ten steps came out too large in size. Only two join a III–V to a II–VI, and both came out about 0.2 eV too small. The other two, with silicon and copper chloride, came out 0.6 eV too small, and silicon-rich layers were left out of these rules after that was seen. Ten were measured on (001), where the offset depends on the interface's make-up, and all were calculated on (110). Barriers for electrons missed by 0.34 on average, their changes were no better than predicting none, and the gaps weren't scored.", "properties": {"barrier for holes": {"bar": "missed, with values 0.38 eV off on average against a bar of 0.34, though its error in a change is 0.17 where predicting no change has 0.49", "least_change_taken_as_resolved": "0.65 eV"}}, "failed": {"barrier for electrons": "an error in a change of 0.34 eV, against a bar of 0.17 and 0.33 for predicting no change"}}, "limits": "The atoms are at rest and the interfaces abrupt. Each layer is taken as coherent and uniform, whether or not it could be grown so. This method's gaps are mostly too small, by up to about 0.3 eV in cubic III–V compounds, 0.5 in cubic II–VI ones and 0.9 in ZnO, so it can close a narrow gap that is really open. Real interfaces between families mix and dope each other, which is left out. Against the centre of the top levels in cells of 256 atoms, in r²SCAN without spin–orbit coupling, an alloy's valence edge was mostly within 0.04 eV, but up to 0.12 too low in alloys of very unlike anions, whose highest, partly localised level lay up to 0.18 above it. The small cell also mixes the valleys, so the conduction edge can lie 0.3 eV above the cell's lowest level, and is then uncertain by about 0.1.", "definition": "A barrier is the step in energy that a carrier meets in passing from the first layer into the second, as the mean of the superlattice's two interfaces. For electrons it is the second layer's conduction edge less the first's, and for holes the first layer's valence edge less the second's.", "barriers_eV": {"HSE06": {"electrons": 0.22, "holes": 0.683}, "HSE06 with spin–orbit coupling": {"electrons": 0.22, "holes": 0.644}}, "alignment_as_calculated": "of type I, with both carriers in the first layer, though its smaller barrier is near enough to zero for the method's error to change the type", "first_layer": {"material": "Al0.375Ga0.625Sb", "cell": "one special quasirandom structure of 32 atoms", "unstrained_a_by_Vegards_law_A": 6.13, "mean_strain_in_plane_percent": 0.0, "strain_along_growth_axis_percent": -0.02, "mean_tensile_stress_in_plane_GPa": -0.1, "mean_bond_lengths_A": {"Al–Sb": 2.663, "Ga–Sb": 2.649}, "band_gap_eV": {"HSE06": 1.263, "HSE06 with spin–orbit coupling": 1.048}, "HSE06_valleys_above_conduction_edge_eV": {"Γ": [0.0], "L": [0.03, 0.03, 0.03, 0.03], "Δ": [0.22, 0.22, 0.22], "X": [0.32, 0.32, 0.32]}, "splitting_of_top_two_valence_bands_from_its_parents_under_this_strain_eV": 0.0, "small_cells_own_highest_level_above_the_valence_edge_eV": 0.001, "structure_before_relaxing": {"cell_A": [[8.669, 0.0, 0.0], [0.0, 12.26, 0.0], [0.0, 0.0, 8.669]], "symbols": ["Al", "Sb", "Al", "Sb", "Ga", "Sb", "Al", "Sb", "Al", "Sb", "Ga", "Sb", "Al", "Sb", "Ga", "Sb", "Ga", "Sb", "Ga", "Sb", "Ga", "Sb", "Ga", "Sb", "Al", "Sb", "Ga", "Sb", "Ga", "Sb", "Ga", "Sb"], "positions_A": [[0.0, 0.0, 1.084], [0.0, 1.532, 3.251], [2.167, 3.065, 3.251], [2.167, 4.598, 1.084], [0.0, 0.0, 5.418], [0.0, 1.532, 7.585], [2.167, 3.065, 7.585], [2.167, 4.598, 5.418], [0.0, 6.13, 1.084], [0.0, 7.662, 3.251], [2.167, 9.195, 3.251], [2.167, 10.728, 1.084], [0.0, 6.13, 5.418], [0.0, 7.662, 7.585], [2.167, 9.195, 7.585], [2.167, 10.728, 5.418], [4.335, 0.0, 1.084], [4.335, 1.532, 3.251], [6.502, 3.065, 3.251], [6.502, 4.598, 1.084], [4.335, 0.0, 5.418], [4.335, 1.532, 7.585], [6.502, 3.065, 7.585], [6.502, 4.598, 5.418], [4.335, 6.13, 1.084], [4.335, 7.662, 3.251], [6.502, 9.195, 3.251], [6.502, 10.728, 1.084], [4.335, 6.13, 5.418], [4.335, 7.662, 7.585], [6.502, 9.195, 7.585], [6.502, 10.728, 5.418]]}, "structure_after_relaxing": {"cell_A": [[8.669, 0.0, 0.0], [0.0, 12.26, 0.0], [0.0, 0.0, 8.667]], "symbols": ["Al", "Sb", "Al", "Sb", "Ga", "Sb", "Al", "Sb", "Al", "Sb", "Ga", "Sb", "Al", "Sb", "Ga", "Sb", "Ga", "Sb", "Ga", "Sb", "Ga", "Sb", "Ga", "Sb", "Al", "Sb", "Ga", "Sb", "Ga", "Sb", "Ga", "Sb"], "positions_A": [[-0.007, -0.008, 1.084], [-0.009, 1.527, 3.262], [2.171, 3.059, 3.256], [2.167, 4.597, 1.084], [-0.005, -0.008, 5.419], [-0.009, 1.528, 7.574], [2.171, 3.059, 7.579], [2.178, 4.609, 5.417], [-0.004, 6.138, 1.082], [-0.002, 7.684, 3.249], [2.173, 9.204, 3.254], [2.178, 10.723, 1.083], [-0.002, 6.141, 5.416], [-0.002, 7.684, 7.582], [2.173, 9.204, 7.578], [2.168, 10.734, 5.416], [4.34, -0.01, 1.086], [4.343, 1.516, 3.253], [6.496, 3.055, 3.254], [6.501, 4.582, 1.082], [4.341, -0.009, 5.42], [4.343, 1.516, 7.586], [6.496, 3.055, 7.577], [6.492, 4.593, 5.416], [4.338, 6.135, 1.083], [4.337, 7.672, 3.261], [6.497, 9.203, 3.254], [6.491, 10.716, 1.083], [4.34, 6.139, 5.418], [4.337, 7.673, 7.574], [6.497, 9.203, 7.578], [6.501, 10.727, 5.416]]}}, "second_layer": {"material": "ZnTe", "cell": "four atoms", "unstrained_a_by_Vegards_law_A": 6.087, "mean_strain_in_plane_percent": 0.71, "strain_along_growth_axis_percent": -0.51, "mean_tensile_stress_in_plane_GPa": 0.7, "mean_bond_lengths_A": {"Zn–Te": 2.644}, "band_gap_eV": {"HSE06": 2.166, "HSE06 with spin–orbit coupling": 1.912}, "HSE06_valleys_above_conduction_edge_eV": {"Γ": [-0.0], "L": [0.4, 0.4, 0.49, 0.49], "Δ": [0.75, 0.75, 0.78], "X": [0.83, 0.83, 0.8]}, "r2SCAN_splitting_of_top_two_valence_bands_eV": 0.053, "structure_before_relaxing": {"cell_A": [[4.335, 0.0, 0.0], [0.0, 6.13, 0.0], [0.0, 0.0, 4.286]], "symbols": ["Zn", "Te", "Zn", "Te"], "positions_A": [[0.0, 0.0, 1.072], [0.0, 1.532, 3.215], [2.167, 3.065, 3.215], [2.167, 4.598, 1.072]]}, "structure_after_relaxing": {"cell_A": [[4.335, 0.0, 0.0], [0.0, 6.13, 0.0], [0.0, 0.0, 4.282]], "symbols": ["Zn", "Te", "Zn", "Te"], "positions_A": [[0.0, -0.006, 1.071], [-0.0, 1.538, 3.212], [2.167, 3.059, 3.212], [2.167, 4.603, 1.071]]}}, "superlattice_before_relaxing": {"cell_A": [[8.669, 0.0, 0.0], [0.0, 12.26, 0.0], [0.0, 0.0, 34.464]], "symbols": ["Al", "Sb", "Al", "Sb", "Ga", "Sb", "Al", "Sb", "Al", "Sb", "Ga", "Sb", "Al", "Sb", "Ga", "Sb", "Ga", "Sb", "Ga", "Sb", "Ga", "Sb", "Ga", "Sb", "Al", "Sb", "Ga", "Sb", "Ga", "Sb", "Ga", "Sb", "Al", "Sb", "Al", "Sb", "Ga", "Sb", "Al", "Sb", "Al", "Sb", "Ga", "Sb", "Al", "Sb", "Ga", "Sb", "Ga", "Sb", "Ga", "Sb", "Ga", "Sb", "Ga", "Sb", "Al", "Sb", "Ga", "Sb", "Ga", "Sb", "Ga", "Sb", "Zn", "Te", "Zn", "Te", "Zn", "Te", "Zn", "Te", "Zn", "Te", "Zn", "Te", "Zn", "Te", "Zn", "Te", "Zn", "Te", "Zn", "Te", "Zn", "Te", "Zn", "Te", "Zn", "Te", "Zn", "Te", "Zn", "Te", "Zn", "Te", "Zn", "Te", "Zn", "Te", "Zn", "Te", "Zn", "Te", "Zn", "Te", "Zn", "Te", "Zn", "Te", "Zn", "Te", "Zn", "Te", "Zn", "Te", "Zn", "Te", "Zn", "Te", "Zn", "Te", "Zn", "Te", "Zn", "Te", "Zn", "Te"], "positions_A": [[8.663, 12.252, 1.084], [8.66, 1.527, 3.262], [2.171, 3.059, 3.256], [2.167, 4.597, 1.084], [8.664, 12.252, 5.419], [8.66, 1.528, 7.574], [2.171, 3.059, 7.579], [2.178, 4.609, 5.417], [8.665, 6.138, 1.082], [8.667, 7.684, 3.249], [2.173, 9.204, 3.254], [2.178, 10.723, 1.083], [8.667, 6.141, 5.416], [8.667, 7.684, 7.582], [2.173, 9.204, 7.578], [2.168, 10.734, 5.416], [4.34, 12.25, 1.086], [4.343, 1.516, 3.253], [6.496, 3.055, 3.254], [6.501, 4.582, 1.082], [4.341, 12.251, 5.42], [4.343, 1.516, 7.586], [6.496, 3.055, 7.577], [6.492, 4.593, 5.416], [4.338, 6.135, 1.083], [4.337, 7.672, 3.261], [6.497, 9.203, 3.254], [6.491, 10.716, 1.083], [4.34, 6.139, 5.418], [4.337, 7.673, 7.574], [6.497, 9.203, 7.578], [6.501, 10.727, 5.416], [8.663, 12.252, 9.751], [8.66, 1.527, 11.929], [2.171, 3.059, 11.923], [2.167, 4.597, 9.751], [8.664, 12.252, 14.086], [8.66, 1.528, 16.241], [2.171, 3.059, 16.246], [2.178, 4.609, 14.085], [8.665, 6.138, 9.749], [8.667, 7.684, 11.916], [2.173, 9.204, 11.921], [2.178, 10.723, 9.75], [8.667, 6.141, 14.083], [8.667, 7.684, 16.249], [2.173, 9.204, 16.245], [2.168, 10.734, 14.083], [4.34, 12.25, 9.754], [4.343, 1.516, 11.921], [6.496, 3.055, 11.922], [6.501, 4.582, 9.749], [4.341, 12.251, 14.087], [4.343, 1.516, 16.253], [6.496, 3.055, 16.245], [6.492, 4.593, 14.083], [4.338, 6.135, 9.751], [4.337, 7.672, 11.928], [6.497, 9.203, 11.921], [6.491, 10.716, 9.75], [4.34, 6.139, 14.086], [4.337, 7.673, 16.241], [6.497, 9.203, 16.245], [6.501, 10.727, 14.083], [0.0, 12.254, 18.405], [0.0, 1.538, 20.546], [2.167, 3.059, 20.546], [2.167, 4.603, 18.405], [0.0, 12.254, 22.687], [0.0, 1.538, 24.829], [2.167, 3.059, 24.829], [2.167, 4.603, 22.687], [0.0, 12.254, 26.97], [0.0, 1.538, 29.111], [2.167, 3.059, 29.111], [2.167, 4.603, 26.97], [0.0, 12.254, 31.252], [0.0, 1.538, 33.393], [2.167, 3.059, 33.393], [2.167, 4.603, 31.252], [0.0, 6.124, 18.405], [0.0, 7.668, 20.546], [2.167, 9.189, 20.546], [2.167, 10.733, 18.405], [0.0, 6.124, 22.687], [0.0, 7.668, 24.829], [2.167, 9.189, 24.829], [2.167, 10.733, 22.687], [0.0, 6.124, 26.97], [0.0, 7.668, 29.111], [2.167, 9.189, 29.111], [2.167, 10.733, 26.97], [0.0, 6.124, 31.252], [0.0, 7.668, 33.393], [2.167, 9.189, 33.393], [2.167, 10.733, 31.252], [4.335, 12.254, 18.405], [4.335, 1.538, 20.546], [6.502, 3.059, 20.546], [6.502, 4.603, 18.405], [4.335, 12.254, 22.687], [4.335, 1.538, 24.829], [6.502, 3.059, 24.829], [6.502, 4.603, 22.687], [4.335, 12.254, 26.97], [4.335, 1.538, 29.111], [6.502, 3.059, 29.111], [6.502, 4.603, 26.97], [4.335, 12.254, 31.252], [4.335, 1.538, 33.393], [6.502, 3.059, 33.393], [6.502, 4.603, 31.252], [4.335, 6.124, 18.405], [4.335, 7.668, 20.546], [6.502, 9.189, 20.546], [6.502, 10.733, 18.405], [4.335, 6.124, 22.687], [4.335, 7.668, 24.829], [6.502, 9.189, 24.829], [6.502, 10.733, 22.687], [4.335, 6.124, 26.97], [4.335, 7.668, 29.111], [6.502, 9.189, 29.111], [6.502, 10.733, 26.97], [4.335, 6.124, 31.252], [4.335, 7.668, 33.393], [6.502, 9.189, 33.393], [6.502, 10.733, 31.252]]}, "superlattice_after_relaxing": {"cell_A": [[8.669, 0.0, 0.0], [0.0, 12.26, 0.0], [0.0, 0.0, 34.464]], "symbols": ["Al", "Sb", "Al", "Sb", "Ga", "Sb", "Al", "Sb", "Al", "Sb", "Ga", "Sb", "Al", "Sb", "Ga", "Sb", "Ga", "Sb", "Ga", "Sb", "Ga", "Sb", "Ga", "Sb", "Al", "Sb", "Ga", "Sb", "Ga", "Sb", "Ga", "Sb", "Al", "Sb", "Al", "Sb", "Ga", "Sb", "Al", "Sb", "Al", "Sb", "Ga", "Sb", "Al", "Sb", "Ga", "Sb", "Ga", "Sb", "Ga", "Sb", "Ga", "Sb", "Ga", "Sb", "Al", "Sb", "Ga", "Sb", "Ga", "Sb", "Ga", "Sb", "Zn", "Te", "Zn", "Te", "Zn", "Te", "Zn", "Te", "Zn", "Te", "Zn", "Te", "Zn", "Te", "Zn", "Te", "Zn", "Te", "Zn", "Te", "Zn", "Te", "Zn", "Te", "Zn", "Te", "Zn", "Te", "Zn", "Te", "Zn", "Te", "Zn", "Te", "Zn", "Te", "Zn", "Te", "Zn", "Te", "Zn", "Te", "Zn", "Te", "Zn", "Te", "Zn", "Te", "Zn", "Te", "Zn", "Te", "Zn", "Te", "Zn", "Te", "Zn", "Te", "Zn", "Te", "Zn", "Te", "Zn", "Te"], "positions_A": [[8.665, 12.282, 1.133], [8.659, 1.615, 3.26], [2.166, 3.151, 3.255], [2.166, 4.63, 1.057], [8.662, 12.328, 5.41], [8.658, 1.603, 7.568], [2.167, 3.135, 7.585], [2.175, 4.684, 5.425], [8.666, 6.149, 1.121], [8.666, 7.757, 3.24], [2.169, 9.283, 3.271], [2.165, 10.752, 1.078], [8.665, 6.213, 5.409], [8.664, 7.754, 7.578], [2.171, 9.273, 7.588], [2.165, 10.807, 5.431], [4.337, 12.244, 1.167], [4.337, 1.605, 3.256], [6.493, 3.144, 3.267], [6.501, 4.62, 1.075], [4.338, 12.324, 5.414], [4.336, 1.589, 7.582], [6.49, 3.125, 7.585], [6.491, 4.668, 5.431], [4.335, 6.146, 1.125], [4.334, 7.749, 3.251], [6.496, 9.283, 3.266], [6.502, 10.748, 1.071], [4.338, 6.211, 5.407], [4.334, 7.74, 7.568], [6.492, 9.273, 7.587], [6.5, 10.8, 5.428], [8.661, 12.327, 9.744], [8.66, 1.602, 11.919], [2.168, 3.135, 11.931], [2.163, 4.67, 9.758], [8.666, 12.341, 14.084], [8.672, 1.554, 16.271], [2.17, 3.088, 16.215], [2.175, 4.687, 14.094], [8.662, 6.208, 9.743], [8.664, 7.752, 11.909], [2.171, 9.271, 11.924], [2.174, 10.795, 9.756], [8.667, 6.221, 14.08], [8.667, 7.697, 16.28], [2.17, 9.194, 16.173], [2.166, 10.813, 14.081], [4.338, 12.32, 9.747], [4.337, 1.59, 11.908], [6.493, 3.125, 11.925], [6.5, 4.653, 9.755], [4.336, 12.34, 14.08], [4.331, 1.549, 16.272], [6.498, 3.044, 16.165], [6.493, 4.673, 14.08], [4.336, 6.201, 9.743], [4.335, 7.739, 11.918], [6.494, 9.274, 11.928], [6.491, 10.789, 9.756], [4.338, 6.218, 14.08], [4.336, 7.687, 16.27], [6.499, 9.196, 16.174], [6.501, 10.812, 14.084], [-0.005, 12.245, 18.345], [-0.0, 1.459, 20.551], [2.168, 2.97, 20.547], [2.167, 4.578, 18.428], [0.004, 12.183, 22.693], [0.002, 1.468, 24.833], [2.169, 2.989, 24.827], [2.17, 4.53, 22.682], [0.005, 12.185, 26.972], [0.002, 1.464, 29.118], [2.169, 2.985, 29.098], [2.171, 4.534, 26.964], [0.003, 12.164, 31.252], [0.0, 1.502, 33.376], [2.176, 3.059, 33.454], [2.169, 4.521, 31.242], [-0.017, 6.13, 18.353], [0.0, 7.591, 20.56], [2.168, 9.108, 20.536], [2.17, 10.694, 18.409], [0.003, 6.051, 22.7], [0.002, 7.6, 24.835], [2.17, 9.121, 24.825], [2.171, 10.661, 22.678], [0.004, 6.055, 26.972], [0.002, 7.597, 29.116], [2.169, 9.118, 29.101], [2.172, 10.665, 26.965], [0.002, 6.033, 31.244], [-0.001, 7.635, 33.369], [2.171, 9.198, 33.46], [2.172, 10.655, 31.247], [4.343, 12.245, 18.348], [4.338, 1.46, 20.552], [6.503, 2.978, 20.539], [6.503, 4.554, 18.403], [4.338, 12.183, 22.694], [4.337, 1.469, 24.834], [6.504, 2.989, 24.827], [6.505, 4.53, 22.68], [4.339, 12.186, 26.974], [4.336, 1.465, 29.121], [6.503, 2.986, 29.101], [6.506, 4.534, 26.965], [4.336, 12.177, 31.266], [4.335, 1.492, 33.395], [6.494, 3.058, 33.463], [6.503, 4.52, 31.248], [4.353, 6.126, 18.349], [4.337, 7.591, 20.555], [6.503, 9.107, 20.541], [6.502, 10.688, 18.414], [4.338, 6.051, 22.695], [4.337, 7.599, 24.833], [6.504, 9.12, 24.826], [6.505, 10.662, 22.68], [4.339, 6.054, 26.971], [4.337, 7.596, 29.115], [6.503, 9.118, 29.1], [6.506, 10.665, 26.964], [4.337, 6.033, 31.243], [4.336, 7.631, 33.37], [6.498, 9.198, 33.454], [6.501, 10.656, 31.244]]}, "run_times": ["r²SCAN+rVV10 relaxation of a strained layer in VASP, 2 runs (4 to 32 atoms): 147 to 1,299 s each on 16 vCPUs (AMD EPYC).", "r²SCAN and HSE06 levels of a strained layer in VASP, 2 runs (4 to 32 atoms): 162 to 1,968 s each on 16 vCPUs (AMD EPYC).", "r²SCAN levels of a strained layer, without and with spin–orbit coupling, in VASP, 2 runs (4 to 32 atoms): 60 to 1,285 s each on 16 vCPUs (AMD EPYC).", "r²SCAN relaxation of the superlattice in VASP, 2 runs (128 atoms): 1,985 to 5,357 s each on 60 vCPUs (AMD EPYC, Intel Xeon)."]}